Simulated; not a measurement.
{"formula": "CuPtSbO6", "space_group": "P-31c", "property": "band gap", "method": {"name": "HSE06, without phonons or spin–orbit coupling", "program": "dft", "known_error": "In our tests on nine magnetic oxides of copper, HSE06's gap was always wider than the measured one, by 1.4 eV on average."}, "notes": ["The least direct gap is taken within one spin.", "HSE06's band edges were sought on its k-mesh, at points where the ground state's bands lie at or near their edges, and where its own levels pointed to a narrower gap. So a place that symmetry doesn't fix is usually taken from those bands, and is only rough.", "HSE06 with spin–orbit coupling isn't set up here for magnets.", "Spin–orbit coupling, which is left out, may change this gap.", "Coordinates of k are in the reciprocal axes of the conventional cell.", "The remaining notes are on the crystal's structure and ground state.", "r²SCAN binds monovalent Cu in oxides too weakly against divalent Cu and the metal, by about 0.1 eV for each Cu atom in our test against measurement. So it makes Cu₂O unstable against CuO and Cu, though the real one is stable.", "Without a U, r²SCAN can turn an insulating oxide or halide with moments into a metal.", "r²SCAN can give a metal moments that are too large, or that the real one lacks, and can choose the wrong order."], "caution": "Some of these results are doubtful; see the notes after them.", "values": {"band_gap_eV": 0.26, "gap_type": "indirect, but nearly direct", "valence_top_at": "near k = (0.57, −0.28, 0.42)", "conduction_bottom_at": "near k = (0.64, −0.32, 0.46)", "least_direct_gap_eV": 0.29, "least_direct_gap_at": "near k = (0.58, −0.29, 0.49)", "band_gap_with_spin_orbit_eV": null}, "structure": {"cell": {"a": 5.138, "c": 8.596}, "sites": [["Cu", "2b", 0, 0, 0], ["Pt", "2c", "1/3", "2/3", 0.25], ["Sb", "2d", "2/3", "1/3", 0.25], ["O", "12i", 0.0007, 0.3444, 0.1264]], "relaxed_in": "r²SCAN", "starting_structure": "a calculated one from the Alexandria database"}, "ground_state": {"method": "r²SCAN", "program": "dft", "energy_above_hull_meV_per_atom": 106, "band_gap_eV": 0.0, "band_gap_with_spin_orbit_eV": 0.0, "magnetic_order": "ferromagnetic"}, "notes_on_the_results": {"notes": ["At their nearest, the two edges' k-points lie 0.09 Å⁻¹ apart.", "Both edges belong to the minority spin.", "HSE06 can hold up moments and open a false gap in a compound of a 4d or 5d metal that is really a metal, as many ruthenates and molybdates are.", "The remaining notes are on the crystal's structure and ground state.", "Spin–orbit coupling takes the ground state's density of states at the Fermi level from 0.29 to 0.36 per eV per atom."]}, "run_times": {"this_property": ["HSE06 single point with band energies, 6 runs (18 atoms, 81 k-points, spin-polarised): from 2.0 min to 2.7 min (both of those: bands at 14 k-points) on 16 vCPUs (AMD EPYC), summing to 14 min.", "PBEsol+U single point, 2 runs (18 atoms, 18 k-points, spin-polarised): 10 to 14 s each on 4 vCPUs (AMD EPYC).", "PBEsol+U search for the lowest filling of the orbitals (18 atoms, 18 k-points, spin-polarised, light settings): 2.4 min on 4 vCPUs (AMD EPYC).", "Together these used 3.9 vCPU-hours."]}}